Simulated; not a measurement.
{"step": "HCO* → CH* + O*", "face": "RuAl(110)", "about": "Part of a network of reactions for the thermal atomic layer deposition of RuAl on itself. The slab was cut from the crystal at rev-vdW-DF2's lattice (a = 2.993 Å), and is 6.3 Å thick, with its lowest 50% of atoms held and Al and Ru outermost. In rev-vdW-DF2 its surface energy is 42% above that of the lowest face that was tried, (100), at chemical potentials midway between those of the film's equilibria with its two neighbouring solids. In rev-vdW-DF2's tests of this slab with Cl, CO and an adatom, a finer k-mesh than the energies' moved an energy of adsorption by up to 0.007 eV (0.4%), a wider cell (where the site was the same) by 0.01 eV (0.6%), and more held layers by 0.05 eV (2.7%), where the percentages are of those energies' mean size. The clean slab has no moment in rev-vdW-DF2, but r²SCAN+rVV10 has a magnetic state that is 1 meV an atom lower, which isn't used.", "method": "Plane-wave PAW DFT in our DFT code. rev-vdW-DF2 made the structures and vibrations, from starts that learned potentials proposed, and r²SCAN+rVV10, optB88-vdW and RPBE are single points on those structures. optB88-vdW is close kin to rev-vdW-DF2, so their agreement shows little, and RPBE has no dispersion, so it binds large fragments too weakly. A star marks what is adsorbed. Each fragment is alone in its cell on a clean face, where a film that grows is crowded and rough. Energies are electronic, with no zero-point energy unless they say so. The slab is Al32Ru32, with its lowest 32 atoms held, in a cell of 1.01 nm² by 22.5 Å, with a dipole correction. Its k-mesh is 2×2 shifted for structures and 3×3 for energies, which are extrapolated from a Gaussian smearing of 0.2 eV. Each energy had a search for lower electronic states. rev-vdW-DF2's also tested for a magnet, and the other methods have spin only where it found one. Wavenumbers are with the slab held still, so by the reduced mass the stretch of a bond to one of its atoms is too low, by up to about half where that atom is much the lighter. Reactants and products are each at their lowest found, and apart, from runs that aren't among those timed here. Atoms count as bonded within 1.22 times the sum of their covalent radii plus 0.1 Å, and hollows of different stacking aren't told apart.", "search": "The learned potential PET-MAD began 18 scans and 40 guesses with the bonds half made, and refined the lowest, which it also tried at 24 other places. Another learned potential climbed from 32 copies of the lowest tops. DFT tried 1 of the lowest paths, and a lower one may exist. Moves between sites and conformers are taken to be faster than the step. One calculator jumped between all these structures, which is the likely cause of any warning on its trajectory's energy.", "known_errors": ["Against 15 barriers of small molecules on Ru, Rh, Ir and NiAl, derived from measurements (three are those of functionals that match molecular beams, one of them RPBE), the mean absolute error was 0.41 eV (46% of the mean size) in rev-vdW-DF2, 0.50 (55%) in r²SCAN+rVV10, 0.35 (39%) in optB88-vdW and 0.16 (18%) in RPBE. On average rev-vdW-DF2 put the 7 from the gas 0.56 eV (77%) too low, the 5 splittings on the surface 0.29 eV (31%) too low and the 3 recombinations 0.28 eV (22%) too high. In rev-vdW-DF2, 29 differences between them of over 0.2 eV (0.87 on average) were 58% off, and 86% had the right sign. So rev-vdW-DF2 missed our pass mark (0.2 eV and 25%, with differences under 50% off and 85% right in sign). RPBE met it. Trends between faces are barely tested. No measured case had a halogen, a precursor or a large ligand, or was on Mo or a silicide.", "A random 162 steps were searched again on PET-MAD alone, about three times as hard and from another seed. In rev-vdW-DF2 its top was over 0.1 eV lower (about 14% of a typical barrier) in 24, and that much higher in 11. Only 10 of the lower ones were converged saddles that lead to the products, and those were at most 0.5 eV lower.", "As a test of the program alone, VASP made r²SCAN+rVV10 single points on the same structures for 1099 steps of smaller fragments without spin. Its barriers differed from our DFT code's by a mean 0.004 eV (0.6% of their mean size), and by at most 0.03."], "outcome": "The top is a saddle that was converged on DFT's forces, with a negative curvature along its mode. DFT relaxations from its two sides gave the structures before and after it. Those could stop at 0.05 eV/Å, so either may be a shelf and no true minimum.", "top_above_the_reactants_eV": {"rev-vdW-DF2": 0.51, "r²SCAN+rVV10": 0.55, "optB88-vdW": 0.49, "RPBE": 0.58, "range": "0.09 eV, 17% of their mean size (0.06 eV without RPBE)"}, "reaction_energy_eV": {"rev-vdW-DF2": -0.86, "r²SCAN+rVV10": -1.04, "optB88-vdW": -0.87, "RPBE": -0.74, "range": "0.30 eV, 34% of their mean size (0.18 eV without RPBE)", "signs": "agree"}, "rates": {"about": "By transition-state theory, at kT/h over the highest in free energy of the top and the two sides, with no tunnelling, diffusion or count of equivalent paths. Where two fragments meet, a constant is per site, and is to be multiplied by both coverages. The adsorbate's atoms vibrate harmonically on a rigid slab, with imaginary modes and those under 50 cm⁻¹ raised to that, which understates the entropy of what is loosely bound.", "°C": [200, 300, 400], "forward": {"rev-vdW-DF2_zero_point_change_to_the_top_eV": -0.05, "rev-vdW-DF2_prefactor_over_the_top_at_300_°C_per_s": "6.8e+12", "log10_rate_constant_per_s": {"rev-vdW-DF2": [7.9, 8.8, 9.5], "r²SCAN+rVV10": [7.5, 8.5, 9.2], "optB88-vdW": [8.2, 9.0, 9.6], "RPBE": [7.2, 8.2, 9.0], "range": [1.0, 0.8, 0.6], "range_without_RPBE": [0.7, 0.5, 0.4]}}, "backward": {"rev-vdW-DF2_zero_point_change_to_the_top_eV": -0.01, "rev-vdW-DF2_prefactor_over_the_top_at_300_°C_per_s": "5.8e+12", "log10_rate_constant_per_s": {"rev-vdW-DF2": [-1.8, 0.8, 2.6], "r²SCAN+rVV10": [-4.1, -1.1, 1.0], "optB88-vdW": [-1.7, 0.9, 2.7], "RPBE": [-1.2, 1.3, 3.0], "range": [2.9, 2.4, 2.0], "range_without_RPBE": [2.4, 2.0, 1.7]}}}, "in_rev-vdW-DF2": {"apart": {"HCO*": "C to 1 Al and 2 Ru; O to 1 Al and 1 Ru", "CH*": "C to 2 Al and 2 Ru", "O*": "O to 1 Al and 2 Ru"}, "along_the_path": {"before": {"eV_against_the_top_on_the_structures_mesh": -0.5, "parting_C1–O3_Å": 1.37, "bonded": "C to 1 Al and 2 Ru; O to 1 Al and 1 Ru"}, "top": {"eV_against_the_top_on_the_structures_mesh": 0.0, "parting_C1–O3_Å": 1.73, "bonded": "C to 1 Al and 2 Ru; O to 2 Al and 1 Ru"}, "after": {"eV_against_the_top_on_the_structures_mesh": -1.23, "parting_C1–O3_Å": 3.04, "bonded": "C to 1 Al and 2 Ru; O to 2 Al and 1 Ru"}}, "at_the_top": {"bonds_to_the_slab_Å": {"C1–Ru(s)": [1.98, 1.98], "C1–Al(s)": [2.41], "O3–Al(s)": [1.86, 2.13], "O3–Ru(s)": [2.22]}, "own_bonds_Å": {"C1–H2": 1.1, "C1–O3": 1.73}, "bader_charge_e": -1.43, "bader_charges_e": {"C1": -0.3, "H2": 0.1, "O3": -1.22}, "work_function_eV": {"clean": 4.91, "with_it": 4.84}, "d_band_centre_of_the_bonded_atoms_when_clean_eV": -0.83, "largest_move_of_a_slab_atom_Å": 0.19, "wavenumbers_cm-1": "465i 208 332 436 467 574 702 976 2995", "structure_Å": "C1 0.00 0.00 1.33; H2 -0.18 0.13 2.41; O3 0.51 -1.65 1.30; Al(s) 1.71 -1.06 0.01; Ru(s) 0.70 1.37 0.09; Ru(s) -1.13 -0.91 0.00; Al(s) -0.07 -3.33 0.12"}}, "run_times": ["a search for a fragment's poses with the learned potential PET-MAD (67 atoms): 141 s on 16 vCPUs (Intel Xeon).", "a search for a step's saddles with the learned potential PET-MAD (67 atoms): 414 s on 16 vCPUs (AMD EPYC).", "rev-vdW-DF2 search for a saddle and its ends in our DFT code, with the learned potential PET-MAD choosing the steps (67 atoms): 424 s on 16 vCPUs (AMD EPYC).", "rev-vdW-DF2 relaxation of a slab in our DFT code (64 atoms): 22 s on 16 vCPUs (AMD EPYC).", "rev-vdW-DF2 single point on a slab in our DFT code, with a search for lower electronic states, 3 runs (64 to 67 atoms): 40 to 566 s each on 16 vCPUs (AMD EPYC, Intel Xeon).", "r²SCAN+rVV10 single point on a slab in our DFT code, with a search for lower electronic states, 2 runs (64 to 67 atoms): 60 to 120 s each on 16 vCPUs (AMD EPYC).", "optB88-vdW single point on a slab in our DFT code, with a search for lower electronic states, 2 runs (64 to 67 atoms): 61 to 100 s each on 16 vCPUs (Intel Xeon).", "RPBE single point on a slab in our DFT code, with a search for lower electronic states, 2 runs (64 to 67 atoms): 22 to 31 s each on 16 vCPUs (AMD EPYC, Intel Xeon).", "searches for saddles and their ends with a learned potential, and not DFT (67 atoms): 9 s on one shared H100.", "rev-vdW-DF2 force constants of an adsorbate by finite differences in our DFT code (67 atoms): 280 s on 16 vCPUs (Intel Xeon)."]}